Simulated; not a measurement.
{"formula": "MnPt15Cu4", "space_group": "P4/mmm", "property": "orbital make-up of the electronic states", "method": {"name": "r²SCAN, with Löwdin's projections of the states", "program": "our DFT code", "known_error": "In our tests on 61 crystals, our DFT code and VASP agreed within 0.05 eV on a centre and 1 point on a share nine times in ten, but another choice of orbitals often changes a share by 10 to 60% of itself, and typically moves a centre by 0.1 eV, or by 0.3 for an early metal's d and 0.7 for a metal's p."}, "notes": ["Our DFT code projects the states on free atoms' orbitals, made orthogonal by Löwdin's method, and our own script averages over energy, so counts and shares are approximate.", "A shell's centre is the mean energy of the middle 80% of its filled states, over all its element's atoms, and its marks are the means around their 10% and 90% points. Its count includes its share of the bonds, so a formally empty shell has one too.", "Energies are from the Fermi level, and states are counted down to −12 eV. A shell may have gaps between its marks, so its centre is a mean and needn't be a level. Weight in a distant band can pull a mark far out, and the centre too.", "Densities of states are of both spins, and are converged to about 5%, except beside narrow peaks and in dips. Those at the Fermi level are averaged over about 0.1 eV, so beside a steep edge they take in its tail.", "The rest of the states lies in shells that aren't named, such as most elements' outer s, or in no orbital, as between the atoms. Most metals' empty p shells aren't projected on, so their neighbours' counts and shares take in part of that weight.", "These states are calculated without spin–orbit coupling, which would split Pt 5d.", "The remaining notes are on the crystal's structure and ground state.", "A non-collinear magnetic order, of which none was calculated, may be lower.", "r²SCAN can give a metal moments that are too large, or that the real one lacks, and can choose the wrong order."], "values": {"filled_shells": {"Mn 3d": {"electrons_per_atom": 5.5, "centre_eV": -2.98, "lower_mark_eV": -5.4, "upper_mark_eV": -1.0}, "Pt 5d": {"electrons_per_atom": 9.0, "centre_eV": -3.46, "lower_mark_eV": -6.0, "upper_mark_eV": -0.9}, "Cu 3d": {"electrons_per_atom": 9.7, "centre_eV": -2.34, "lower_mark_eV": -4.2, "upper_mark_eV": -0.9}}, "states_at_the_fermi_level_per_eV_per_atom": 0.76, "mean_states_per_eV_per_atom_in_ranges_from_the_fermi_level": {"−1.5 to 0 eV": 1.31, "−0.3 to 0 eV": 0.69, "0 to 0.3 eV": 0.84, "0 to 1.5 eV": 0.46}, "shares_at_the_fermi_level_percent": {"Pt 5d": 76, "Cu 3d": 7, "Mn 3d": 1, "the rest": 16}, "states_at_the_fermi_level_per_eV_per_atom_of_its_element": {"Mn 3d": 0.22, "Pt 5d": 0.77, "Cu 3d": 0.27}}, "structure": {"cell": {"a": 3.872, "c": 19.376}, "sites": [["Mn", "1a", 0, 0, 0], ["Pt", "1c", 0.5, 0.5, 0], ["Pt", "2e", 0, 0.5, 0.5], ["Pt", "2h", 0.5, 0.5, 0.2014], ["Pt", "2h", 0.5, 0.5, 0.4006], ["Pt", "4i", 0, 0.5, 0.1018], ["Pt", "4i", 0, 0.5, 0.3011], ["Cu", "2g", 0, 0, 0.2022], ["Cu", "2g", 0, 0, 0.4005]], "relaxed_in": "r²SCAN", "starting_structure": "a calculated one from the Alexandria database"}, "ground_state": {"method": "r²SCAN", "program": "our DFT code", "energy_above_hull_meV_per_atom": 3, "magnetic_order": "antiferromagnetic"}, "notes_on_the_results": {"notes": ["Within 1.5 eV of the Fermi level the density of states, per eV and atom and averaged over about 0.1 eV, is highest (2.36) at −0.85 eV. Within 1.5 eV of the Fermi level it is lowest (0.13) at the upper end of that range."]}, "run_times": {"this_property": ["Our DFT code, r²SCAN single point with density of states (40 atoms, 243 k-points, 867-point k-mesh for the density of states, spin-polarised): 4.1 min on 16 vCPUs (AMD EPYC)."]}}